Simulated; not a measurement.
{"formula": "Tb3CuGeSe7", "space_group": "P6_3", "property": "orbital make-up of the electronic states", "method": {"name": "r²SCAN, with Löwdin's projections of the states", "program": "our DFT code", "known_error": "In our tests on 61 crystals, our DFT code and VASP agreed within 0.05 eV on a centre and 1 point on a share nine times in ten, but another choice of orbitals often changes a share by 10 to 60% of itself, and typically moves a centre by 0.1 eV, or by 0.3 for an early metal's d and 0.7 for a metal's p."}, "notes": ["Our DFT code projects the states on free atoms' orbitals, made orthogonal by Löwdin's method, and our own script averages over energy, so counts and shares are approximate.", "A shell's centre is the mean energy of the middle 80% of its filled states, over all its element's atoms, and its marks are the means around their 10% and 90% points. Its count includes its share of the bonds, so a formally empty shell has one too.", "Energies are from the valence-band top, and states are counted down to −12 eV, or −17 for Tb 5d, Ge 4s, Ge 4p and Se 4p. A shell may have gaps between its marks, so its centre is a mean and needn't be a level. Weight in a distant band can pull a mark far out, and the centre too.", "The shares of the highest filled and the lowest empty state are means over any states that are degenerate with them. Those within 0.3 eV can differ, since a flatter band nearby can outweigh that state.", "The rest of the states lies in shells that aren't named, such as most elements' outer s, or in no orbital, as between the atoms. Most metals' empty p shells aren't projected on, so their neighbours' counts and shares take in part of that weight.", "The d shell of Tb is wide enough to take in part of the neighbours' states, so its weight in the filled states can be too high.", "These states are calculated without spin–orbit coupling, which would split Se 4p.", "The remaining notes are on the crystal's structure and ground state.", "Tb is calculated as trivalent, with its 4f electrons held in the core, so their moment and levels are left out. Its PAW file is pslibrary's, regenerated with an added f projector that was set by agreement with VASP.", "r²SCAN puts Cu's and Ag's filled d levels too high, so such a compound's gap is typically 0.6 to 1.1 eV too narrow, and can close."], "structure": {"cell": {"a": 10.293, "c": 6.146}, "sites": [["Tb", "6c", 0.1385, 0.3569, 0], ["Cu", "2a", 0, 0, 0.4357], ["Ge", "2b", "1/3", "2/3", 0.5837], ["Se", "2b", "1/3", "2/3", 0.2032], ["Se", "6c", 0.0942, 0.5737, 0.7458], ["Se", "6c", 0.1042, 0.2609, 0.4549]], "relaxed_in": "r²SCAN", "starting_structure": "a calculated one from the Materials Project"}, "values": {"filled_shells": {"Tb 5d": {"electrons_per_atom": 1.8, "centre_eV": null, "lower_mark_eV": null, "upper_mark_eV": -0.9}, "Cu 3d": {"electrons_per_atom": 9.7, "centre_eV": -1.79, "lower_mark_eV": -3.3, "upper_mark_eV": -0.6}, "Ge 4s": {"electrons_per_atom": 1.3, "centre_eV": -9.74, "lower_mark_eV": -14.3, "upper_mark_eV": -6.3}, "Ge 4p": {"electrons_per_atom": 2.2, "centre_eV": null, "lower_mark_eV": null, "upper_mark_eV": -2.2}, "Se 4p": {"electrons_per_atom": 4.6, "centre_eV": -2.61, "lower_mark_eV": -4.7, "upper_mark_eV": -0.8}}, "shares_within_0.3_eV_of_the_valence_band_top_percent": {"Se 4p": 65, "Cu 3d": 24, "Tb 5d": 8, "Ge 4p": 1, "the rest": 3}, "shares_within_0.3_eV_of_the_conduction_band_bottom_percent": {"Se 4p": 42, "Ge 4s": 24, "Tb 5d": 21, "Ge 4p": 2, "Cu 3d": 1, "the rest": 11}, "shares_of_the_highest_filled_state_percent": {"Se 4p": 70, "Cu 3d": 22, "Tb 5d": 5, "Ge 4p": 1, "the rest": 2}, "shares_of_the_lowest_empty_state_percent": {"Se 4p": 41, "Ge 4s": 27, "Tb 5d": 17, "Ge 4p": 1, "the rest": 13}}, "ground_state": {"method": "r²SCAN", "program": "our DFT code", "energy_above_hull_meV_per_atom": 0, "magnetic_order_without_4f_moments": "none"}, "notes_on_the_results": {"notes": ["Part of Tb 5d lies far down, among the s bands, which pull its lower mark down to −11.2 eV, and can pull its centre too, which comes out at −3.33 eV, so neither is given as a value.", "Part of Ge 4p lies far down, among the s bands, which pull its lower mark down to −13.0 eV, and can pull its centre too, which comes out at −5.95 eV, so neither is given as a value."]}, "run_times": {"this_property": ["Our DFT code, r²SCAN single point with density of states (24 atoms, 36 k-points, 441-point k-mesh for the density of states): 1.8 min on 16 vCPUs (AMD EPYC)."]}}